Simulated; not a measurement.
{"material": "amorphous Ge₂₇Se₅₆Te₁₇", "family": "infrared chalcogenide glasses", "design": {"base": "Se", "second": "Ge", "second_percent": 27, "third": "Te", "third_percent": 17, "fourth": null, "fourth_percent": 0}, "nominal_atomic_percent": {"Ge": 27.0, "Se": 56.0, "Te": 17.0}, "method": "One cell of this glass, which learned potentials quenched from the melt and DFT then relaxed. One cell's values scatter about the glass's. The melts were cooled under a load, which was chosen to bring six trial glasses near their measured densities. So fast a quench leaves more disorder than a real glass has, and the composition may really crystallise or unmix. VASP then calculated the cells in r²SCAN+rVV10 at one k-point, without spin. A cell counts as relaxed if no force is over 0.15 eV/Å. A learned potential proposes how the ions follow a strain or a field, and directions in which it slides are pinned. That can leave one cell's modulus a fifth too high. The moduli are Voigt's averages, an upper bound. Neighbours are counted within 0.4 Å of the sum of their covalent radii but not across four-membered rings, and their means are over the atoms. The mean bond length averages each kind of bond's median. The formation energy is from the elements' crystals and molecules, whose runs had their own cutoff and k-meshes, with no correction. The electrons' responses are plain r²SCAN's. The spectrum is of independent electrons on a finer mesh, with the empty bands raised by HSE06's shift. Tauc's line is fitted where α is 100,000 to 400,000 per cm. The index is at 1550 nm, from that spectrum alone. The index leaves out the defects' absorption, below the Tauc gap or under 0.25 eV in r²SCAN. A nearly gapless cell's index can be a fifth from the others'.", "check_against_measurements": {"summary": "Against measurements on chalcogenide films and glasses, this method's mean error, and its root-mean-square error in a change, were: density 3% low and 4% (32 cases, and 1 with no value); Young's modulus 14% low and 20% (32 cases); index 7% high and 11% (18 cases); dielectric constant κ 4% high and 24% (8 cases, and 2 with no value); Tauc gap 22% low and 29% (27 cases). Over amorphous materials of all sorts, they were 1% high and 2% for 50 bond lengths, and 1% high and 13% for 53 coordination numbers. Between like materials the Tauc gap did no better than predicting no change. There were too few cases to judge dielectric constant κ. No formation energy or thermal conductivity was compared.", "properties": {"density": {"bar": "met", "least_change_taken_as_resolved": "10%"}, "Young's modulus": {"bar": "missed, with an error in a change of 20%, against a bar of 13% and 44% for predicting no change", "least_change_taken_as_resolved": "22%"}, "refractive index": {"bar": "missed, with an error in a change of 11%, against a bar of 3.5% and 22% for predicting no change", "least_change_taken_as_resolved": "13%"}, "mean bond length": {"bar": "missed, with an error in a change of 2.7% among films, against a bar of 2% and 22% for predicting no change", "least_change_taken_as_resolved": "4%"}, "mean coordination number": {"bar": "missed, with an error in a change of 13% (15% among films), against a bar of 10% and 69% for predicting no change", "least_change_taken_as_resolved": "17%"}}, "failed": {"Tauc gap, between like materials": "an error in a change of 29%, against a bar of 9% and 24% for predicting no change"}}, "atoms_in_the_cell": {"Ge": 27, "Se": 56, "Te": 17}, "density_g_per_cm3": 4.356, "youngs_modulus_gpa": 14.482, "mean_coordination": 2.56, "mean_bond_length_angstrom": 2.44, "formation_energy_ev_per_atom": -0.121, "bulk_modulus_gpa": 9.452, "shear_modulus_gpa": 5.817, "failures": [], "structure_from_the_learned_potential": {"cubic_cell_side_angstrom": 14.717, "positions_angstrom": {"Ge": [[10.405, 7.794, 1.876], [6.933, 1.991, 14.376], [0.697, 9.302, 10.938], [3.477, 14.202, 7.573], [12.714, 11.729, 10.172], [9.248, 10.46, 0.005], [1.701, 11.158, 1.711], [12.882, 9.874, 5.628], [10.546, 12.31, 12.07], [7.218, 13.715, 12.115], [2.656, 11.596, 12.823], [11.345, 2.892, 7.817], [1.193, 1.497, 8.106], [5.892, 6.008, 8.524], [14.524, 1.425, 1.417], [10.843, 5.579, 13.695], [6.379, 10.223, 12.512], [3.566, 4.209, 7.357], [3.869, 11.377, 10.419], [3.228, 2.369, 0.159], [14.34, 5.973, 12.538], [4.244, 7.61, 11.327], [9.454, 5.673, 7.952], [13.056, 2.923, 13.826], [12.352, 0.149, 8.573], [3.68, 0.259, 12.558], [14.438, 12.893, 3.351]], "Se": [[4.57, 8.847, 13.313], [10.484, 6.501, 11.533], [10.743, 1.511, 9.656], [3.533, 11.872, 0.355], [2.091, 0.953, 1.691], [3.192, 11.917, 8.145], [12.403, 1.24, 6.469], [6.39, 7.028, 10.609], [13.527, 0.632, 14.127], [3.246, 1.127, 9.257], [1.858, 5.307, 2.516], [8.084, 2.018, 1.686], [12.16, 7.014, 3.296], [9.019, 8.843, 3.494], [11.683, 12.6, 8.23], [2.031, 12.379, 3.748], [1.649, 0.16, 6.188], [12.764, 4.622, 8.515], [13.249, 12.265, 5.317], [9.501, 3.716, 6.6], [1.681, 13.747, 12.559], [11.302, 9.423, 0.428], [14.647, 8.825, 6.908], [9.994, 12.671, 14.321], [3.155, 5.548, 11.586], [13.053, 9.187, 3.349], [5.2, 14.177, 10.875], [8.798, 12.917, 10.56], [10.704, 3.225, 13.742], [6.134, 10.68, 10.206], [2.686, 2.397, 12.538], [14.057, 7.399, 10.603], [9.242, 6.121, 0.677], [11.286, 10.189, 11.252], [13.892, 3.784, 11.757], [14.221, 11.945, 1.182], [1.243, 3.875, 7.898], [8.442, 9.168, 12.891], [3.88, 3.289, 5.175], [6.382, 12.235, 13.82], [6.18, 4.14, 13.852], [12.925, 6.525, 14.364], [13.615, 0.42, 3.371], [4.958, 0.52, 0.007], [5.644, 14.575, 6.706], [0.153, 11.117, 9.516], [12.577, 13.498, 11.748], [3.823, 6.584, 7.498], [2.873, 9.032, 9.84], [8.261, 1.047, 12.662], [14.013, 3.729, 1.139], [0.852, 10.035, 13.16], [7.61, 6.936, 7.163], [14.444, 0.509, 9.678], [5.421, 3.689, 8.814], [10.88, 9.614, 6.755]], "Te": [[7.605, 11.075, 6.17], [7.761, 10.619, 2.174], [4.792, 9.252, 2.202], [5.625, 12.598, 5.089], [1.922, 6.057, 13.752], [6.866, 5.642, 3.255], [9.133, 4.66, 10.372], [5.236, 7.64, 4.36], [8.871, 0.228, 4.871], [1.551, 8.711, 4.877], [9.834, 12.418, 5.109], [1.979, 8.548, 1.816], [6.955, 14.668, 2.911], [4.541, 4.381, 1.213], [11.722, 6.892, 7.598], [1.057, 5.99, 4.753], [6.374, 3.674, 5.11]]}}, "structure_relaxed_by_dft": {"cubic_cell_side_angstrom": 14.828, "positions_angstrom": {"Ge": [[10.296, 7.886, 1.905], [6.97, 2.089, 14.534], [0.565, 9.363, 10.928], [3.566, 14.223, 7.737], [12.728, 11.826, 10.142], [9.258, 10.494, 14.763], [1.635, 11.086, 1.484], [13.01, 9.776, 5.406], [10.583, 12.39, 12.109], [7.345, 13.936, 12.293], [2.553, 11.776, 12.727], [11.475, 2.951, 7.977], [1.249, 1.436, 8.191], [5.982, 5.983, 8.637], [14.69, 1.367, 1.431], [10.938, 5.688, 13.92], [6.375, 10.408, 12.532], [3.696, 4.061, 7.51], [3.7, 11.193, 10.445], [3.247, 2.476, 0.196], [14.446, 6.165, 12.746], [4.298, 7.6, 11.4], [9.565, 5.747, 8.147], [13.247, 3.018, 14.034], [12.495, 0.176, 8.611], [3.858, 0.405, 12.609], [14.616, 12.853, 3.24]], "Se": [[4.497, 9.057, 13.284], [10.67, 6.586, 11.722], [10.953, 1.514, 9.81], [3.419, 11.967, 0.125], [2.149, 0.914, 1.659], [3.053, 11.95, 8.266], [12.565, 1.352, 6.552], [6.464, 7.165, 10.659], [13.68, 0.698, 14.199], [3.31, 1.106, 9.349], [2.127, 5.42, 2.542], [7.824, 2.337, 1.876], [11.973, 6.919, 3.294], [8.94, 9.05, 3.458], [11.803, 12.763, 8.167], [2.113, 12.342, 3.482], [1.763, 0.084, 6.287], [12.828, 4.706, 8.75], [13.511, 12.147, 5.222], [9.506, 3.697, 6.906], [1.842, 14.012, 12.434], [11.293, 9.492, 0.482], [14.59, 8.701, 6.878], [10.059, 12.69, 14.372], [3.211, 5.554, 11.714], [13.402, 8.756, 3.252], [5.503, 14.688, 10.982], [8.799, 13.039, 10.664], [10.89, 3.326, 14.0], [6.037, 10.946, 10.246], [2.691, 2.449, 12.64], [13.996, 7.478, 10.755], [9.176, 6.219, 0.644], [11.254, 10.289, 11.186], [14.177, 3.922, 12.023], [14.253, 11.94, 1.079], [1.332, 3.815, 8.031], [8.441, 9.311, 12.849], [4.095, 2.976, 5.415], [6.363, 12.387, 13.884], [6.244, 4.15, 13.817], [13.048, 6.593, 14.626], [13.781, 0.269, 3.344], [4.976, 0.608, 0.008], [5.748, 14.527, 6.911], [14.818, 11.079, 9.403], [12.659, 13.528, 11.804], [3.966, 6.453, 7.47], [2.792, 8.939, 9.883], [8.527, 0.959, 13.131], [14.221, 3.7, 1.265], [0.684, 10.322, 13.063], [7.711, 6.959, 7.297], [14.585, 0.47, 9.749], [5.561, 3.67, 9.029], [10.984, 9.574, 6.497]], "Te": [[7.923, 11.21, 6.175], [7.563, 10.569, 1.913], [4.52, 8.988, 1.979], [5.787, 12.587, 5.237], [1.993, 6.475, 13.799], [6.485, 5.923, 3.453], [9.219, 4.803, 10.597], [5.119, 8.152, 4.503], [8.902, 0.296, 4.973], [1.849, 8.623, 5.462], [9.96, 12.639, 4.883], [1.757, 8.479, 1.768], [6.92, 0.196, 3.057], [4.541, 4.563, 1.208], [11.829, 6.879, 7.589], [1.54, 5.888, 4.954], [6.443, 3.89, 5.265]]}}, "run_times": ["melt and quench on a learned NEP in LAMMPS, and an anneal on PET-MAD-S 1.6, 6 runs (100 atoms): 883 to 1,049 s each on 4 vCPUs (AMD EPYC).", "r²SCAN+rVV10 relaxation in VASP, 6 runs (100 atoms): 536 to 1,686 s each on 16 vCPUs (AMD EPYC, Intel Xeon).", "r²SCAN response to a field in VASP, 4 runs (100 atoms): 1,197 to 3,983 s each on 16 vCPUs (AMD EPYC, Intel Xeon).", "r²SCAN+rVV10 force constants in VASP, 4 runs (100 atoms): 539 to 850 s each on 16 vCPUs (AMD EPYC, Intel Xeon).", "r²SCAN+rVV10 elastic constants in VASP, 6 runs (100 atoms): 771 to 2,058 s each on 16 vCPUs (AMD EPYC, Intel Xeon).", "HSE06 levels in VASP, 4 runs (100 atoms): 149 to 234 s each on 16 vCPUs (AMD EPYC, Intel Xeon).", "r²SCAN optical spectrum in VASP, 4 runs (100 atoms): 594 to 988 s each on 16 vCPUs (AMD EPYC, Intel Xeon)."]}